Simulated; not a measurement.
{"material": "amorphous SiO₂/largely crystalline HfO₂ with an oxide layer of 75% V and 25% Sr", "family": "dipole layers between amorphous silica and largely crystalline hafnia", "design": {"dopant": "V", "codopant": "Sr", "share": 25}, "added_cations_1e14_per_cm2": {"Sr": 1.81, "V": 5.44}, "method": "Learned potentials made this structure. NEP89 quenched the two films, and PET-MAD relaxed them, and then, with every mass set to 25 u, melted the middle of the stack at 5000 K, held it at 3200 K for 4.5 ps, cooled it to 1400 K in 9 ps and then to 100 K, and relaxed it. r²SCAN at 500 eV (PAW, Γ point, dipole correction) then relaxed it for up to 12 steps, towards 0.12 eV/Å. Atoms tagged 0 stayed where the potentials put them, and those tagged 2 moved as one body. The undoped stacks' and crystalline oxides' values were calculated beforehand in the DFT code, with the same PAW files. A threshold shift is the vacuum step of a blank, which is the same stack with a layer of HfO₂, less this stack's.", "check_against_measurements": "This method missed its check: for six elements, differences between mean shifts were 0.32 V off, where 0.25 was allowed and predicting no change gives 0.44. That supports a large change's direction, and not its size. The other quantities are unchecked. Measured with Sr alone, in other stacks: the most negative of five caps of unknown dose (Kirsch et al., Applied Physics Letters, 2008), whose shifts were 0.25 to 0.6 V in size (Sivasubramani et al., VLSI Symposium 2007). No measured shift was compared for V.", "limits": "There is no silicon channel, gate metal or fixed charge, and the layer was put at the interface by hand. The potentials have no explicit long-range electrostatics. PET-MAD's energies favour large dipoles more than r²SCAN's do, so it probably exaggerates differences between layers. The slab's free faces can set its gap. The melt's height is fixed by an assumed volume for each oxide, which the added thickness mostly repeats.", "note": "This is one small glass. Its step scatters from glass to glass by 0.6 to 1.2 V, depending on the layer, so only the mean of many is a prediction. A state's shares are as the DFT code divides it among the atoms, and another division would give other shares.", "zero_of_the_shifts": "The blank only adds HfO₂ to HfO₂, which should shift nothing, yet its vacuum step lies 0.26 ± 0.05 V from that of the stack with no layer, for an unknown cause. So the zero of these shifts is unsure by about that much, and those from the blank were mostly more negative than the measured ones.", "threshold_shift_of_all_cells_V": {"mean": -0.378, "standard_error": 0.071, "cells": 126, "mean_from_the_stack_with_no_layer": -0.111}, "r2SCAN": {"vacuum_step_hafnia_less_silica_eV": -0.891, "slab_gap_eV": 2.072, "highest_filled_state_shares": {"O": 0.94, "Si": 0.0, "Hf": 0.05, "Sr": 0.0, "V": 0.01}, "lowest_empty_state_shares": {"O": 0.24, "Si": 0.0, "Hf": 0.03, "Sr": 0.0, "V": 0.72}, "threshold_shift_V": -0.136, "largest_force_left_eV_per_angstrom": 0.449, "dopants": {"Sr": {"effective_coordination_number": 5.13, "oxygen_bond_angstrom": 2.519, "share_of_its_oxygens_on_Si": 0.08, "share_of_its_oxygens_on_Hf": 0.33}, "V": {"effective_coordination_number": 3.8, "oxygen_bond_angstrom": 1.714, "share_of_its_oxygens_on_Si": 0.04, "share_of_its_oxygens_on_Hf": 0.62}}, "Si_O_Si_bridges": 47, "oxygens_on_one_Si": 2, "O_O_bonds": 0}, "structure_from_the_learned_potentials": {"cell_angstrom": [10.5, 10.5, 30.0], "elements": "O Si O Si O O O O O O Si O Si O O O O Si O Si O O O Si O O Si O O O O Si Si Si O O Si O Si O O O O O O O Si Si Si O Si O Si Si O Si O O O O Si O Si Si O O O O O O Si O O Hf O O O O O O O Hf O O Hf O O Hf Hf Hf Hf O O O O O Hf O O O O O Hf O Hf Hf Hf O Hf O Hf Hf O O O Hf O Hf Hf O O O O Hf O O O O O O Hf O O Hf O O Hf O O Hf Hf O O O O O O O O O Sr V O O V V O Sr O O V V O V O O O O O", "tags": "1000110001011011010110111001100111110001110011100010011110000100000001001121121222111222111222112121122121211221121121122122122221122211211222111111111111111111111111111", "positions_angstrom": [[1.007, 3.208, 10.375], [8.499, 0.38, 6.55], [6.005, 5.307, 8.142], [9.253, 5.872, 7.085], [6.985, 1.886, 12.213], [6.902, 3.735, 10.138], [2.183, 1.842, 8.33], [8.112, 10.235, 7.993], [0.698, 2.908, 6.41], [6.167, 9.012, 9.449], [9.8, 2.844, 7.257], [9.435, 5.515, 10.682], [0.984, 1.92, 9.387], [5.594, 0.103, 7.523], [2.799, 3.438, 12.182], [9.15, 0.526, 11.523], [1.512, 9.627, 7.999], [6.551, 8.447, 10.92], [10.091, 1.973, 8.594], [9.284, 6.986, 9.994], [4.336, 3.775, 9.85], [7.318, 10.379, 5.538], [6.947, 0.93, 9.895], [4.012, 4.19, 11.39], [6.92, 9.712, 11.884], [7.854, 5.862, 6.252], [1.434, 7.113, 6.236], [0.854, 9.532, 12.161], [2.591, 8.506, 9.991], [1.994, 0.681, 5.97], [9.397, 4.352, 7.623], [1.502, 8.353, 11.225], [0.252, 0.452, 11.712], [1.216, 3.176, 11.983], [9.191, 6.262, 13.336], [5.282, 7.717, 11.595], [5.011, 2.874, 6.335], [5.503, 6.865, 6.034], [4.252, 7.87, 6.042], [7.932, 7.596, 10.686], [2.51, 7.69, 12.322], [0.986, 0.601, 10.279], [9.069, 6.907, 8.348], [4.816, 9.271, 5.326], [0.17, 7.714, 10.489], [3.65, 5.737, 11.224], [6.817, 3.428, 11.754], [2.5, 8.381, 8.391], [2.096, 2.129, 6.726], [8.59, 2.023, 6.527], [3.97, 6.957, 12.231], [5.71, 4.23, 5.754], [5.738, 3.947, 9.018], [9.353, 5.091, 12.231], [8.063, 4.158, 12.468], [7.536, 0.623, 11.394], [0.23, 4.288, 12.684], [1.685, 7.072, 7.855], [0.053, 6.23, 6.117], [9.991, 10.393, 6.244], [1.025, 9.971, 6.469], [5.369, 3.939, 12.251], [6.66, 10.376, 8.705], [6.28, 5.552, 6.541], [3.852, 8.416, 7.509], [5.303, 1.534, 5.453], [3.381, 3.003, 6.301], [5.571, 2.79, 7.879], [1.128, 8.597, 5.641], [0.752, 1.735, 12.599], [5.718, 0.02, 5.9], [2.946, 6.941, 5.55], [3.114, 8.051, 18.913], [5.178, 6.26, 15.43], [6.503, 9.174, 22.854], [0.067, 3.927, 18.822], [4.694, 7.944, 20.948], [6.501, 3.927, 22.855], [8.772, 8.875, 14.292], [8.254, 3.601, 24.666], [8.253, 8.852, 24.667], [4.751, 5.041, 23.148], [8.106, 8.349, 17.407], [1.1, 10.455, 21.012], [10.019, 1.188, 20.5], [10.002, 9.175, 22.85], [1.26, 1.158, 24.613], [8.252, 10.29, 23.14], [2.485, 6.568, 17.256], [3.245, 1.524, 20.512], [8.424, 4.371, 19.134], [10.005, 1.2, 22.659], [4.754, 1.158, 24.613], [2.999, 3.928, 22.856], [6.545, 5.059, 19.19], [1.994, 10.33, 16.35], [4.754, 10.289, 23.141], [4.84, 0.132, 21.016], [1.25, 3.599, 24.674], [6.4, 0.161, 18.91], [6.859, 7.269, 15.135], [6.502, 6.451, 22.664], [3.002, 7.705, 24.245], [8.36, 0.198, 21.04], [3.002, 2.452, 24.24], [4.618, 4.3, 18.925], [10.003, 2.454, 24.241], [1.239, 7.791, 20.701], [1.413, 9.25, 19.25], [1.248, 8.852, 24.668], [1.252, 5.039, 23.148], [9.68, 7.107, 20.695], [9.642, 10.245, 16.392], [3.005, 1.205, 22.653], [1.604, 5.306, 16.236], [3.041, 6.797, 20.614], [4.748, 3.599, 24.669], [6.373, 6.773, 20.469], [4.868, 9.316, 19.254], [10.005, 3.924, 22.854], [8.245, 1.162, 24.611], [1.243, 5.188, 21.017], [1.258, 6.411, 24.617], [1.251, 10.291, 23.14], [0.957, 8.003, 17.544], [3.007, 6.455, 22.661], [3.001, 9.179, 22.858], [10.002, 6.45, 22.664], [8.254, 6.41, 24.619], [2.664, 5.443, 19.048], [6.632, 1.278, 20.457], [6.5, 1.201, 22.655], [4.754, 8.848, 24.667], [6.503, 7.702, 24.245], [8.347, 2.507, 19.92], [6.003, 7.762, 18.818], [10.003, 7.707, 24.243], [1.214, 2.554, 20.783], [4.603, 5.334, 20.84], [6.5, 2.453, 24.238], [8.254, 5.04, 23.146], [4.752, 6.408, 24.623], [3.046, 0.085, 19.202], [5.032, 2.597, 20.263], [9.566, 6.865, 15.977], [7.189, 1.986, 15.591], [5.604, 3.04, 17.591], [0.285, 2.127, 16.172], [8.476, 5.305, 20.972], [4.414, 5.578, 17.209], [10.21, 4.35, 15.499], [0.44, 0.636, 16.815], [9.369, 6.289, 18.759], [7.964, 7.891, 20.945], [3.536, 9.508, 15.93], [6.752, 3.358, 16.367], [6.114, 4.5, 15.236], [7.026, 10.183, 16.287], [9.864, 8.718, 19.267], [4.228, 10.032, 14.589], [8.56, 7.341, 14.654], [1.44, 3.981, 19.745], [4.7, 9.75, 17.143], [9.556, 7.76, 17.754], [3.542, 7.697, 15.873], [4.369, 6.371, 13.664], [0.32, 0.642, 18.646], [2.89, 3.043, 19.091], [8.216, 4.041, 17.101]]}, "structure_after_r2SCAN": {"cell_angstrom": [10.5, 10.5, 30.0], "elements": "O Si O Si O O O O O O Si O Si O O O O Si O Si O O O Si O O Si O O O O Si Si Si O O Si O Si O O O O O O O Si Si Si O Si O Si Si O Si O O O O Si O Si Si O O O O O O Si O O Hf O O O O O O O Hf O O Hf O O Hf Hf Hf Hf O O O O O Hf O O O O O Hf O Hf Hf Hf O Hf O Hf Hf O O O Hf O Hf Hf O O O O Hf O O O O O O Hf O O Hf O O Hf O O Hf Hf O O O O O O O O O Sr V O O V V O Sr O O V V O V O O O O O", "tags": "1000110001011011010110111001100111110001110011100010011110000100000001001121121222111222111222112121122121211221121121122122122221122211211222111111111111111111111111111", "positions_angstrom": [[1.016, 3.209, 10.372], [8.499, 0.38, 6.55], [6.005, 5.307, 8.142], [9.253, 5.872, 7.085], [7.124, 1.925, 12.193], [6.913, 3.748, 10.131], [2.183, 1.842, 8.33], [8.112, 10.235, 7.993], [0.698, 2.908, 6.41], [6.197, 9.013, 9.44], [9.8, 2.844, 7.257], [9.495, 5.544, 10.681], [0.988, 1.923, 9.386], [5.594, 0.103, 7.523], [2.819, 3.436, 12.182], [9.202, 0.502, 11.465], [1.512, 9.627, 7.999], [6.6, 8.471, 10.909], [10.091, 1.973, 8.594], [9.322, 7.003, 9.988], [4.35, 3.78, 9.865], [7.318, 10.379, 5.538], [6.947, 0.945, 9.881], [4.054, 4.171, 11.417], [6.967, 9.742, 11.869], [7.854, 5.862, 6.252], [1.434, 7.113, 6.236], [0.931, 9.54, 12.148], [2.631, 8.506, 9.984], [1.994, 0.681, 5.97], [9.397, 4.352, 7.623], [1.549, 8.351, 11.218], [0.298, 0.444, 11.704], [1.237, 3.175, 11.978], [9.35, 6.364, 13.314], [5.317, 7.752, 11.549], [5.011, 2.874, 6.335], [5.503, 6.865, 6.034], [4.252, 7.87, 6.042], [7.978, 7.621, 10.684], [2.559, 7.678, 12.309], [1.024, 0.605, 10.27], [9.069, 6.907, 8.348], [4.816, 9.271, 5.326], [0.205, 7.749, 10.465], [3.73, 5.726, 11.283], [6.876, 3.465, 11.752], [2.5, 8.381, 8.391], [2.096, 2.129, 6.726], [8.59, 2.023, 6.527], [4.039, 6.986, 12.233], [5.71, 4.23, 5.754], [5.738, 3.947, 9.018], [9.407, 5.154, 12.243], [8.076, 4.276, 12.449], [7.593, 0.644, 11.351], [0.268, 4.305, 12.67], [1.685, 7.072, 7.855], [0.053, 6.23, 6.117], [9.991, 10.393, 6.244], [1.025, 9.971, 6.469], [5.405, 3.889, 12.272], [6.66, 10.376, 8.705], [6.28, 5.552, 6.541], [3.852, 8.416, 7.509], [5.303, 1.534, 5.453], [3.381, 3.003, 6.301], [5.571, 2.79, 7.879], [1.128, 8.597, 5.641], [0.776, 1.735, 12.587], [5.718, 0.02, 5.9], [2.946, 6.941, 5.55], [3.588, 8.634, 18.706], [5.594, 6.777, 15.281], [7.002, 9.731, 22.681], [0.564, 4.545, 18.629], [5.2, 8.514, 20.737], [7.0, 4.485, 22.682], [9.369, 9.109, 14.092], [8.752, 4.158, 24.493], [8.752, 9.41, 24.494], [5.25, 5.599, 22.976], [8.902, 9.28, 17.023], [1.612, 11.018, 20.819], [10.485, 1.734, 20.31], [10.501, 9.733, 22.678], [1.758, 1.716, 24.441], [8.75, 10.848, 22.968], [2.97, 7.154, 17.081], [3.74, 2.073, 20.343], [8.919, 4.935, 18.97], [10.504, 1.758, 22.487], [5.252, 1.716, 24.44], [3.498, 4.486, 22.683], [7.035, 5.596, 19.011], [2.568, 10.845, 16.157], [5.252, 10.846, 22.969], [5.324, 0.705, 20.847], [1.749, 4.156, 24.501], [6.896, 0.749, 18.787], [7.175, 7.957, 14.953], [7.001, 7.009, 22.491], [3.5, 8.262, 24.072], [8.851, 0.75, 20.871], [3.5, 3.01, 24.068], [5.1, 4.842, 18.767], [10.501, 3.012, 24.069], [1.744, 8.351, 20.512], [1.917, 9.852, 19.088], [1.746, 9.41, 24.495], [1.751, 5.597, 22.975], [10.173, 7.647, 20.542], [10.229, 11.42, 15.808], [3.503, 1.763, 22.48], [2.037, 6.0, 16.004], [3.544, 7.372, 20.435], [5.247, 4.156, 24.496], [6.884, 7.331, 20.291], [5.417, 9.889, 19.055], [10.504, 4.482, 22.682], [8.744, 1.72, 24.438], [1.75, 5.746, 20.843], [1.757, 6.969, 24.444], [1.75, 10.849, 22.967], [1.347, 8.61, 17.303], [3.506, 7.012, 22.488], [3.499, 9.737, 22.686], [10.5, 7.008, 22.491], [8.753, 6.968, 24.446], [3.138, 6.014, 18.861], [7.135, 1.858, 20.309], [6.999, 1.759, 22.482], [5.252, 9.406, 24.494], [7.002, 8.26, 24.073], [8.87, 3.074, 19.784], [6.592, 8.348, 18.641], [10.501, 8.265, 24.07], [1.67, 3.108, 20.588], [5.096, 5.905, 20.662], [6.999, 3.011, 24.066], [8.753, 5.598, 22.973], [5.251, 6.966, 24.45], [3.548, 0.667, 19.007], [5.526, 3.172, 20.085], [9.763, 7.167, 15.907], [7.496, 2.521, 15.329], [5.992, 3.602, 17.368], [1.409, 2.916, 16.245], [8.969, 5.846, 20.813], [4.864, 6.146, 17.031], [10.693, 4.821, 15.445], [1.09, 1.346, 16.595], [9.774, 6.874, 18.596], [8.474, 8.43, 20.825], [4.129, 10.094, 15.739], [7.204, 3.868, 16.201], [6.749, 5.157, 15.142], [7.512, 10.625, 15.593], [10.335, 9.274, 19.162], [4.875, 10.586, 14.399], [8.886, 7.656, 14.544], [1.925, 4.539, 19.577], [5.297, 10.32, 16.943], [10.089, 8.39, 17.639], [4.049, 8.292, 15.7], [4.539, 6.51, 13.67], [0.769, 1.139, 18.422], [3.378, 3.615, 18.95], [8.702, 4.364, 16.995]]}, "run_times": ["melt and quench of 2 cells with the learned potential PET-MAD, 64 runs (169 atoms): 2,301 to 7,429 s each on 4 vCPUs (AMD EPYC, Intel Xeon).", "r²SCAN relaxation, 128 runs (169 atoms): 111 to 795 s each on 16 vCPUs (AMD EPYC, Intel Xeon).", "HSE06 single point, 4 runs (169 atoms): 723 to 1,147 s each on 16 vCPUs (AMD EPYC, Intel Xeon)."]}